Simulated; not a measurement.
{"formula": "Hf2V2GeSi", "space_group": "P4mm", "property": "relaxed structure and formation energy", "method": {"name": "r²SCAN", "program": "dft", "known_error": "On alloys and other crystals with few anions or none in our tests, it missed measured formation enthalpies by 0.05 eV per atom and volumes by 1.5% on average. Its competing phases and elements may have used any of our builds. Put on one zero, their energies agreed within 0.13 meV per atom in nine of ten, but about one magnetic run in fifty ended in another state."}, "notes": ["A learned potential took the relaxation's first steps, and DFT finished it. No distortion of lower symmetry was looked for, except any that an order of spins or orbitals brings, so the crystal may be unstable against one.", "The values with spin–orbit coupling rest on a further run, with no atom moved. All the others leave it out.", "The hull is built from a list of measured and predicted phases of these elements, in the same method. Most of those were relaxed by a learned potential and then loosely by DFT, which in a few left the potential's cell as it was.", "In our tests the cohesive energies of 22 transition metals missed by 0.4 eV per atom on average, and a compound carries its elements' errors in proportion.", "The states at the Fermi level are averaged over about 0.1 eV.", "A label such as Hf1 counts that element's sites, in the structure's order.", "Our list of phases has no other structure of this formula, so none was compared."], "structure": {"cell": {"a": 3.663, "c": 7.206}, "sites": [["Hf", "1a", 0, 0, 0], ["Hf", "1b", 0.5, 0.5, 0.2771], ["V", "2c", 0.5, 0, 0.6464], ["Ge", "1a", 0, 0, 0.3939], ["Si", "1b", 0.5, 0.5, 0.8897]], "relaxed_in": "r²SCAN", "before_relaxation": {"source": "a calculated one from the Open Quantum Materials Database", "space_group": "P4mm", "cell": {"a": 3.675, "c": 7.221}, "sites": [["Hf", "1a", 0, 0, 0], ["Hf", "1b", 0.5, 0.5, 0.2768], ["V", "2c", 0.5, 0, 0.6465], ["Ge", "1a", 0, 0, 0.394], ["Si", "1b", 0.5, 0.5, 0.8895]]}}, "values": {"formation_energy_eV_per_atom": -0.741, "energy_above_hull_meV_per_atom": 0, "cohesive_energy_eV_per_atom": 5.84, "band_gap_eV": 0.0, "states_at_fermi_level_per_eV_per_atom": 0.37, "unenhanced_sommerfeld_coefficient_mJ_per_K2_per_mol_of_atoms": 0.88, "density_g_per_cm3": 9.61, "volume_Å3_per_atom": 16.12, "magnetic_order": "none", "list_of_orders": [{"order": "spins opposed in all of the V–V pairs at 2.59 Å (0.4 μB on V)", "energy_meV_per_magnetic_atom": -1.6}, {"order": "no moments", "energy_meV_per_magnetic_atom": 0}], "formation_energy_with_spin_orbit_eV_per_atom": -0.742, "band_gap_with_spin_orbit_eV": 0.0, "states_at_fermi_level_with_spin_orbit_per_eV_per_atom": 0.38, "dimensions_of_bonding": 3, "is_polar": true, "nearest_neighbours_Å": {"V–Si": 2.53, "V–Ge": 2.58, "Hf–Si": 2.71, "Hf–Ge": 2.72}, "neighbours": {"Hf1": "4 Si at 2.71 Å, 1 Ge at 2.84 Å, 4 V at 3.14 Å and 8 Hf (4 at 3.27 and 4 at 3.66 Å)", "Hf2": "4 Ge at 2.72 Å, 1 Si at 2.79 Å, 4 V at 3.23 Å and 8 Hf (4 at 3.27 and 4 at 3.66 Å)", "V": "2 Si at 2.53 Å, 2 Ge at 2.58 Å, 4 V at 2.59 Å and 4 Hf (2 at 3.14 and 2 at 3.23 Å)", "Ge": "4 V at 2.58 Å and 5 Hf (4 at 2.72 and 1 at 2.84 Å)", "Si": "4 V at 2.53 Å and 5 Hf (4 at 2.71 and 1 at 2.79 Å)"}, "shortest_distances_of_other_pairs_Å": {"Ge–Ge": 3.66, "Si–Si": 3.66}, "lowest_mixture_of_other_formulas": [{"formula": "HfVSi", "space_group": "P4/nmm", "share_of_atoms": 0.5, "formation_energy_eV_per_atom": -0.784, "structure_is_from": "the Materials Project"}, {"formula": "HfVGe", "space_group": "P4/nmm", "share_of_atoms": 0.5, "formation_energy_eV_per_atom": -0.695, "structure_is_from": "the Materials Project"}], "energy_above_that_mixture_meV_per_atom": -1}, "notes_on_the_results": {"notes": ["The formation energy is relative to hcp Hf, bcc V, diamond Ge and diamond Si.", "The relaxed crystal is itself among the listed phases, one from OQMD.", "This is the lowest state found from nine collinear starts. The list's distances and energies, per V, are from rougher runs with fewer k-points, on the structure relaxed from parallel spins. With the two compared states relaxed and with the full k-points, none of them lies lower."]}, "run_times": {"relaxation_and_ground_state": ["The learned potential PET-OMat, first guess at the structure, which DFT may not use (6 atoms): 10 s on 4 vCPUs (AMD EPYC).", "r²SCAN single point, 12 runs: from 10 s (6 atoms, 400 k-points, light settings) to 59 s (12 atoms, 192 k-points, spin-polarised, light settings) on 4 vCPUs (AMD EPYC), summing to 4.7 min.", "r²SCAN single point (12 atoms, 192 k-points, spin-polarised, light settings): 23 s on 16 vCPUs (AMD EPYC).", "r²SCAN relaxation, 2 runs (6 atoms, 384 k-points, spin-polarised, 6 steps): 13 to 14 s each on 16 vCPUs (AMD EPYC).", "r²SCAN single point (12 atoms, 200 k-points, spin-polarised, light settings): 52 s on 4 vCPUs (AMD EPYC).", "r²SCAN single point, 2 runs (12 atoms, 484 k-points, spin-polarised): 30 to 49 s each on 16 vCPUs (AMD EPYC).", "r²SCAN single point with band energies (6 atoms, 486 k-points, bands at 214 k-points): 27 s on 4 vCPUs (AMD EPYC).", "r²SCAN single point with density of states (6 atoms, 216 k-points, 1,728-point k-mesh for the density of states): 19 s on 4 vCPUs (AMD EPYC).", "r²SCAN+SOC single point with density of states (6 atoms, 216 k-points, 1,728-point k-mesh for the density of states): 23 s on 16 vCPUs (AMD EPYC).", "Together these used 66 vCPU-minutes."]}}